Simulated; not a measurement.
{"formula": "LaMn2C3", "space_group": "Cmcm", "property": "electric field gradients and quadrupole couplings", "method": {"name": "r²SCAN", "program": "dft", "known_error": "In our tests on 74 crystals, none a known magnet or with a U, 83 quadrupole couplings lay typically 10% from the measured ones, but small ones can be far off, and in four salts with nearly degenerate d orbitals Fe's Mössbauer splittings were mostly 1.6 to 3 times too large."}, "notes": ["The gradients are for atoms at rest. Vzz is the tensor's principal value of largest size. A coupling is the size of eQVzz/h, for the isotope's tabulated quadrupole moment Q (Stone, IAEA, INDC(NDS)-0833, 2021). A site's number counts its element's sites in the structure's order.", "The gradients are those of the magnetic state, whose order, uneven filling of the orbitals or slight distortion can give a site a gradient or an asymmetry that the structure's symmetry forbids. Where it makes a site's atoms differ, the largest is given. An NQR line leaves out the hyperfine field of that order, which would split it.", "The remaining notes are on the crystal's structure and ground state.", "r²SCAN can give a metal moments that are too large, or that the real one lacks, and can choose the wrong order."], "caution": "Some of these results are doubtful; see the notes after them.", "structure": {"cell": {"a": 6.535, "b": 9.781, "c": 4.902}, "sites": [["La", "4c", 0, 0.2073, 0.25], ["Mn", "8e", 0.31, 0, 0], ["C", "4c", 0, 0.5825, 0.25], ["C", "8g", 0.1076, 0.9242, 0.25]], "relaxed_in": "r²SCAN", "starting_structure": "a calculated one from the Alexandria database"}, "values": {"sites": {"La": {"Vzz_1e21_V_per_m2": 6.59, "asymmetry": 0.97, "isotope": "139La", "quadrupole_coupling_size_MHz": 32.8, "highest_NQR_line_MHz": 6.32}, "Mn": {"Vzz_1e21_V_per_m2": 8.37, "asymmetry": 0.05, "Vzz_axis": "at 69° to its shortest bond (to C)", "isotope": "55Mn", "quadrupole_coupling_size_MHz": 66.8, "highest_NQR_line_MHz": 20.0}, "C1": {"Vzz_1e21_V_per_m2": 2.44, "asymmetry": 0.17}, "C2": {"Vzz_1e21_V_per_m2": 1.95, "asymmetry": 0.84}}}, "ground_state": {"method": "r²SCAN", "program": "dft", "energy_above_hull_meV_per_atom": 130, "magnetic_order": "antiferromagnetic"}, "notes_on_the_results": {"notes": ["Among the atoms of Mn, Vzz lies along 2 different directions.", "By Löwdin's projections, Mn's d orbitals hold 5.76 electrons, and dxy + dx²−y² − (dxz + dyz)/2 − dz² is −0.03, with z along the axis of Vzz. These counts move charge from anions to cations, so they compare only between sites with like neighbours, and to about 0.03 electron. A positive imbalance makes Vzz more positive, but uneven p orbitals, which aren't counted, often outweigh it.", "At La, C1 and C2, a coarser mesh of k-points may change the gradient by up to a quarter, or by 0.04 × 10²¹ V/m² where it is small.", "Where the asymmetry is near 1, Vzz's sign and axis say little."]}, "run_times": {"this_property": ["r²SCAN single point with electric field gradients, 2 runs (24 atoms, spin-polarised): 32 s (600 k-points) and 50 s (288 k-points) on 16 vCPUs.", "r²SCAN single point (24 atoms, 288 k-points, spin-polarised): 89 s on 16 vCPUs (Intel Xeon).", "Together these used 46 vCPU-minutes."]}}